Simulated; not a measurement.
{"formula": "Na2NiIO6", "space_group": "C2/m", "property": "orbital make-up of the electronic states", "method": {"name": "r²SCAN, with Löwdin's projections of the states", "program": "our DFT code", "known_error": "In our tests on 61 crystals, our DFT code and VASP agreed within 0.05 eV on a centre and 1 point on a share nine times in ten, but another choice of orbitals often changes a share by 10 to 60% of itself, and typically moves a centre by 0.1 eV, or by 0.3 for an early metal's d and 0.7 for a metal's p."}, "notes": ["Our DFT code projects the states on free atoms' orbitals, made orthogonal by Löwdin's method, and our own script averages over energy, so counts and shares are approximate.", "A shell's centre is the mean energy of the middle 80% of its filled states, over all its element's atoms, and its marks are the means around their 10% and 90% points. Its count includes its share of the bonds, so a formally empty shell has one too.", "What a shell has below the lowest energy that is counted, as in the 2s bands of N, O and F, is left out, so its count can be short.", "Energies are from the Fermi level, and states are counted down to −12 eV. A shell may have gaps between its marks, so its centre is a mean and needn't be a level. Weight in a distant band can pull a mark far out, and the centre too.", "Densities of states are of both spins, and are converged to about 5%, except beside narrow peaks and in dips. Those at the Fermi level are averaged over about 0.1 eV, so beside a steep edge they take in its tail.", "The rest of the states lies in shells that aren't named, such as most elements' outer s, or in no orbital, as between the atoms. Most metals' empty p shells aren't projected on, so their neighbours' counts and shares take in part of that weight.", "These states are calculated without spin–orbit coupling, which would split I 5p.", "The remaining notes are on the crystal's structure and ground state.", "Without a U, r²SCAN can turn an insulating oxide or halide with moments into a metal.", "r²SCAN can give a metal moments that are too large, or that the real one lacks, and can choose the wrong order."], "caution": "The crystal's structure or ground state is in some doubt; see the notes after the results.", "values": {"filled_shells": {"Ni 3d": {"electrons_per_atom": 8.0, "centre_eV": -2.45, "lower_mark_eV": -5.0, "upper_mark_eV": -0.5}, "I 5p": {"electrons_per_atom": 1.4, "centre_eV": -6.6, "lower_mark_eV": -7.3, "upper_mark_eV": -3.7}, "O 2p": {"electrons_per_atom": 5.0, "centre_eV": -2.58, "lower_mark_eV": -6.4, "upper_mark_eV": -0.6}}, "states_at_the_fermi_level_per_eV_per_atom": 0.48, "mean_states_per_eV_per_atom_in_ranges_from_the_fermi_level": {"−1.5 to 0 eV": 0.87, "−0.3 to 0 eV": 0.43, "0 to 0.3 eV": 0.32, "0 to 1.5 eV": 0.068}, "shares_at_the_fermi_level_percent": {"O 2p": 72, "Ni 3d": 27, "the rest": 1}, "states_at_the_fermi_level_per_eV_per_atom_of_its_element": {"Ni 3d": 1.3, "I 5p": 0.003, "O 2p": 0.58}}, "structure": {"cell": {"a": 9.25, "b": 5.403, "c": 5.397, "beta": 125.86}, "sites": [["Na", "4i", 0.2497, 0, 0.7623], ["Ni", "2a", 0, 0, 0], ["I", "2d", 0, 0.5, 0.5], ["O", "4i", 0.2586, 0, 0.3515], ["O", "8j", 0.0493, 0.2569, 0.7872]], "relaxed_in": "r²SCAN", "starting_structure": "a calculated one from the Alexandria database"}, "ground_state": {"method": "r²SCAN", "program": "our DFT code", "energy_above_hull_meV_per_atom": 141, "magnetic_order": "ferromagnetic"}, "notes_on_the_results": {"notes": ["Within 1.5 eV of the Fermi level the density of states, per eV and atom and averaged over about 0.1 eV, is highest (1.31) at −0.70 eV. It stays above half of that from −2.93 to −0.33 eV, which reaches beyond those 1.5 eV. Unaveraged, it is under 0.002, as in a gap or a very light band, from about +0.43 to +1.48 eV.", "The remaining notes are on the crystal's structure and ground state.", "The crystal lies 141 meV per atom above another structure of this formula, one from our own calculations in space group C2/c."]}, "run_times": {"this_property": ["Our DFT code, r²SCAN single point with density of states (10 atoms, 9×9×9 k-mesh, 17×17×17 k-mesh for the density of states, spin-polarised): 87 s on 16 vCPUs (Intel Xeon)."]}}